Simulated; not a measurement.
{"material": "amorphous SiO₂/largely crystalline HfO₂ with an oxide layer of 75% Ti and 25% Eu", "family": "dipole layers between amorphous silica and largely crystalline hafnia", "design": {"dopant": "Eu", "codopant": "Ti", "share": 75}, "added_cations_1e14_per_cm2": {"Eu": 1.81, "Ti": 5.44}, "method": "Learned potentials made this structure. NEP89 quenched the two films, and PET-MAD relaxed them, and then, with every mass set to 25 u, melted the middle of the stack at 5000 K, held it at 3200 K for 4.5 ps, cooled it to 1400 K in 9 ps and then to 100 K, and relaxed it. r²SCAN in VASP at 420 eV (PAW, Γ point, dipole correction) then relaxed it for up to 12 steps, towards 0.12 eV/Å. Atoms tagged 0 stayed where the potentials put them, and those tagged 2 moved as one body. A threshold shift is the vacuum step of a blank, which is the same stack with a layer of HfO₂, less this stack's. The learned potential is poor for open 4f shells, so it melted Y in place of Eu, and only the DFT relaxation tells the two apart. There Eu is trivalent, with its 4f electrons held in the core, so their levels are left out of the gap. Our DFT code has no PAW file of Eu, Gd or Yb with 4f in the core, so VASP calculated these cells. The undoped ones are our DFT code's.", "check_against_measurements": "This method missed its check: for six elements, differences between mean shifts were 0.32 V off, where 0.25 was allowed and predicting no change gives 0.44. That supports a large change's direction, and not its size. The other quantities are unchecked. No measured shift was compared for Eu. Measured with Ti alone, in other stacks: about +0.25 V for 1 nm of its oxide (Maeng et al., Applied Physics Letters 96, 082905, 2010).", "limits": "There is no silicon channel, gate metal or fixed charge, and the layer was put at the interface by hand. The potentials have no explicit long-range electrostatics. PET-MAD's energies favour large dipoles more than r²SCAN's do, so it probably exaggerates differences between layers. The slab's free faces can set its gap. The melt's height is fixed by an assumed volume for each oxide, which the added thickness mostly repeats.", "note": "This is one small glass. Its step scatters from glass to glass by 0.6 to 1.2 V, depending on the layer, so only the mean of many is a prediction. A state's shares are of its weight inside VASP's PAW spheres, and another division would give other shares.", "zero_of_the_shifts": "The blank only adds HfO₂ to HfO₂, which should shift nothing, yet its vacuum step lies 0.26 ± 0.05 V from that of the stack with no layer, for an unknown cause. So the zero of these shifts is unsure by about that much, and those from the blank were mostly more negative than the measured ones. This layer's mean shift is negative from the blank and positive from the stack with no layer, so the calculation doesn't show which way it moves a threshold.", "threshold_shift_of_all_cells_V": {"mean": -0.197, "standard_error": 0.057, "cells": 125, "mean_from_the_stack_with_no_layer": 0.061}, "r2SCAN": {"vacuum_step_hafnia_less_silica_eV": -1.674, "slab_gap_eV": 2.728, "highest_filled_state_shares": {"Si": 0.0, "O": 0.97, "Hf": 0.0, "Ti": 0.01, "Eu": 0.02}, "lowest_empty_state_shares": {"Si": 0.0, "O": 0.09, "Hf": 0.05, "Ti": 0.86, "Eu": 0.0}, "threshold_shift_V": -0.348, "largest_force_left_eV_per_angstrom": 0.141, "dopants": {"Eu": {"effective_coordination_number": 5.51, "oxygen_bond_angstrom": 2.309, "share_of_its_oxygens_on_Si": 0.77, "share_of_its_oxygens_on_Hf": 0.23}, "Ti": {"effective_coordination_number": 4.2, "oxygen_bond_angstrom": 1.87, "share_of_its_oxygens_on_Si": 0.38, "share_of_its_oxygens_on_Hf": 0.62}}, "Si_O_Si_bridges": 41, "oxygens_on_one_Si": 14, "O_O_bonds": 0}, "structure_from_the_learned_potentials": {"cell_angstrom": [10.5, 10.5, 29.0], "elements": "Si O Si O Si O Si Si O O O Si O Si O O O Si O O O O Si O Si O O O O Si O O O O O O Si Si Si Si Si O O O O O Si O O O O O O O O O Si O O O Si Si O O O Si O Si O O Si Si O O Hf Hf O O Hf O Hf O O O O Hf Hf O Hf O Hf O O Hf O O O O O Hf O Hf O O O O Hf O O O O Hf O O Hf O O Hf Hf O O Hf O Hf Hf O Hf O O O Hf O O O Hf O O O O O O Hf Hf O O O O O Ti O Ti O O Ti Ti Eu O O O O Ti O O Ti O O Eu", "tags": "01010000111111011111110110011001001011101000011110000010000101001101001012122112212112211222111221112121111122121111221112221212122122122212122211111111111111111111111", "positions_angstrom": [[3.743, 9.258, 7.42], [4.475, 3.965, 11.127], [0.996, 9.025, 6.578], [1.115, 9.732, 10.601], [5.669, 6.847, 7.586], [3.729, 0.395, 7.633], [1.188, 6.043, 6.259], [9.689, 3.949, 6.028], [9.129, 8.502, 10.992], [1.078, 7.47, 12.857], [7.142, 4.734, 10.233], [8.752, 1.393, 9.452], [1.77, 7.292, 10.332], [1.456, 4.007, 10.916], [6.398, 7.084, 9.011], [8.17, 6.244, 14.051], [6.119, 10.393, 12.183], [9.53, 5.855, 14.852], [0.298, 4.717, 10.084], [9.192, 0.501, 10.73], [5.17, 2.117, 13.412], [0.756, 3.143, 12.097], [3.985, 4.706, 6.38], [8.641, 3.836, 12.37], [10.073, 3.666, 13.095], [5.349, 4.508, 5.455], [6.988, 3.467, 7.288], [8.843, 2.894, 9.997], [2.059, 4.04, 17.682], [10.188, 5.199, 8.693], [9.614, 4.097, 7.655], [10.066, 9.786, 12.932], [8.946, 6.193, 8.978], [3.477, 3.138, 6.619], [2.208, 5.202, 11.799], [4.702, 2.614, 8.7], [5.58, 1.361, 11.978], [6.962, 6.204, 12.98], [4.008, 2.797, 10.174], [4.295, 1.884, 7.316], [7.766, 3.485, 11.039], [2.595, 9.152, 6.271], [4.532, 5.652, 7.631], [8.241, 4.316, 5.322], [0.747, 9.041, 8.189], [2.379, 3.067, 9.994], [2.158, 6.849, 11.832], [7.429, 6.813, 11.498], [10.436, 5.124, 13.707], [8.18, 1.117, 6.284], [0.695, 7.567, 5.912], [9.844, 1.242, 8.293], [0.072, 10.287, 6.09], [0.232, 5.026, 5.441], [3.575, 7.269, 12.514], [2.716, 5.594, 5.855], [6.854, 4.629, 6.137], [5.634, 1.477, 6.504], [7.288, 1.22, 8.695], [6.748, 2.302, 11.362], [9.772, 1.103, 6.642], [10.1, 9.717, 11.231], [5.046, 8.304, 7.083], [3.22, 8.6, 8.813], [6.104, 4.912, 13.018], [7.545, 6.272, 9.898], [6.85, 6.189, 6.647], [1.711, 8.684, 9.474], [0.929, 5.877, 7.87], [10.278, 2.436, 5.844], [5.737, 2.317, 14.955], [7.044, 1.832, 7.199], [3.957, 6.208, 17.84], [2.986, 3.095, 21.665], [2.978, 0.027, 15.998], [1.738, 6.586, 23.251], [5.841, 4.841, 23.675], [9.161, 4.813, 19.931], [2.833, 10.137, 19.482], [0.591, 4.837, 23.678], [1.738, 3.089, 23.251], [4.204, 1.348, 19.962], [8.236, 3.088, 21.666], [6.728, 0.026, 17.761], [2.635, 1.219, 14.356], [9.65, 8.337, 22.147], [6.988, 3.089, 23.252], [7.418, 9.749, 14.805], [2.911, 3.204, 19.484], [0.593, 8.337, 23.672], [4.4, 8.341, 22.147], [5.515, 10.09, 21.862], [5.019, 3.695, 15.381], [5.5, 7.417, 18.385], [1.402, 4.863, 19.898], [0.593, 1.339, 23.674], [8.235, 6.592, 21.665], [9.397, 1.363, 16.45], [10.212, 2.636, 14.341], [3.667, 4.597, 16.568], [3.034, 4.842, 23.624], [8.182, 6.677, 19.62], [0.264, 6.585, 21.862], [3.998, 4.85, 20.084], [1.656, 8.39, 19.882], [4.394, 9.234, 15.112], [7.942, 10.13, 19.449], [9.443, 8.37, 20.074], [0.266, 3.089, 21.861], [2.984, 10.088, 21.664], [6.946, 8.377, 19.538], [9.65, 4.837, 22.148], [1.632, 1.594, 16.599], [9.387, 1.273, 19.9], [0.161, 1.073, 18.017], [6.611, 5.869, 18.818], [8.285, 1.342, 23.623], [1.737, 10.087, 23.249], [0.264, 8.304, 18.454], [1.703, 1.414, 19.423], [4.384, 2.996, 17.973], [9.651, 1.34, 22.148], [5.842, 1.339, 23.677], [6.986, 6.59, 23.25], [8.274, 2.937, 19.483], [3.035, 8.339, 23.622], [2.725, 6.486, 19.566], [3.034, 1.341, 23.617], [9.472, 9.899, 18.106], [8.282, 4.84, 23.62], [4.4, 4.84, 22.148], [2.437, 3.956, 14.967], [8.286, 8.34, 23.624], [8.234, 10.091, 21.666], [0.221, 4.993, 18.254], [5.514, 3.09, 21.863], [2.985, 6.59, 21.665], [5.843, 8.342, 23.674], [6.137, 8.066, 16.68], [0.262, 10.088, 21.862], [9.933, 3.087, 18.178], [4.402, 1.339, 22.146], [6.988, 10.09, 23.252], [5.514, 6.591, 21.86], [4.166, 8.216, 19.816], [9.474, 6.687, 18.115], [6.792, 1.435, 19.735], [10.144, 7.321, 15.233], [0.444, 8.56, 14.106], [1.558, 9.85, 17.77], [6.218, 9.771, 16.016], [7.332, 2.514, 14.991], [1.72, 9.225, 15.108], [5.428, 1.41, 18.351], [8.587, 2.891, 16.272], [7.655, 9.093, 12.64], [6.123, 7.551, 13.488], [4.28, 1.399, 11.001], [1.421, 6.675, 17.96], [7.34, 2.942, 17.698], [1.498, 2.412, 14.971], [4.064, 10.469, 17.865], [9.425, 4.79, 16.11], [4.407, 7.627, 14.152], [5.197, 1.106, 15.925], [4.006, 6.138, 15.014], [4.11, 4.338, 13.201]]}, "structure_after_r2SCAN": {"cell_angstrom": [10.5, 10.5, 29.0], "elements": "Si O Si O Si O Si Si O O O Si O Si O O O Si O O O O Si O Si O O O O Si O O O O O O Si Si Si Si Si O O O O O Si O O O O O O O O O Si O O O Si Si O O O Si O Si O O Si Si O O Hf Hf O O Hf O Hf O O O O Hf Hf O Hf O Hf O O Hf O O O O O Hf O Hf O O O O Hf O O O O Hf O O Hf O O Hf Hf O O Hf O Hf Hf O Hf O O O Hf O O O Hf O O O O O O Hf Hf O O O O O Ti O Ti O O Ti Ti Eu O O O O Ti O O Ti O O Eu", "tags": "01010000111111011111110110011001001011101000011110000010000101001101001012122112212112211222111221112121111122121111221112221212122122122212122211111111111111111111111", "positions_angstrom": [[3.743, 9.258, 7.42], [4.44, 4.058, 10.979], [0.996, 9.025, 6.578], [1.165, 9.753, 10.589], [5.669, 6.847, 7.586], [3.729, 0.395, 7.633], [1.188, 6.043, 6.259], [9.689, 3.949, 6.028], [9.206, 8.494, 10.88], [0.97, 7.396, 12.739], [7.094, 4.736, 10.161], [8.746, 1.395, 9.446], [1.727, 7.27, 10.258], [1.407, 3.969, 10.884], [6.398, 7.084, 9.011], [8.128, 6.287, 14.031], [6.021, 10.391, 12.057], [9.5, 5.866, 14.784], [0.241, 4.694, 10.092], [9.183, 0.5, 10.727], [5.088, 2.119, 13.341], [0.726, 3.111, 12.091], [3.985, 4.706, 6.38], [8.596, 3.874, 12.296], [10.009, 3.692, 13.024], [5.349, 4.508, 5.455], [6.988, 3.467, 7.288], [8.809, 2.894, 9.987], [1.962, 3.972, 17.449], [10.188, 5.199, 8.693], [9.614, 4.097, 7.655], [10.097, 9.794, 12.876], [8.946, 6.193, 8.978], [3.477, 3.138, 6.619], [2.152, 5.174, 11.74], [4.702, 2.614, 8.7], [5.502, 1.371, 11.912], [6.959, 6.192, 12.923], [3.955, 2.832, 10.122], [4.295, 1.884, 7.316], [7.696, 3.495, 10.988], [2.595, 9.152, 6.271], [4.532, 5.652, 7.631], [8.241, 4.316, 5.322], [0.747, 9.041, 8.189], [2.32, 3.054, 9.937], [2.1, 6.813, 11.75], [7.478, 6.799, 11.459], [10.394, 5.148, 13.62], [8.18, 1.117, 6.284], [0.695, 7.567, 5.912], [9.844, 1.242, 8.293], [0.072, 10.287, 6.09], [0.232, 5.026, 5.441], [3.511, 7.244, 12.424], [2.716, 5.594, 5.855], [6.854, 4.629, 6.137], [5.634, 1.477, 6.504], [7.288, 1.22, 8.695], [6.679, 2.314, 11.315], [9.772, 1.103, 6.642], [10.137, 9.728, 11.183], [5.046, 8.304, 7.083], [3.22, 8.6, 8.813], [6.17, 4.86, 12.92], [7.548, 6.262, 9.864], [6.85, 6.189, 6.647], [1.713, 8.688, 9.459], [0.929, 5.877, 7.87], [10.278, 2.436, 5.844], [5.731, 2.351, 14.844], [7.044, 1.832, 7.199], [3.823, 6.173, 17.625], [2.831, 2.989, 21.363], [2.864, -0.066, 15.783], [1.583, 6.481, 22.949], [5.686, 4.736, 23.373], [9.011, 4.709, 19.632], [2.716, 10.014, 19.203], [0.436, 4.732, 23.375], [1.583, 2.983, 22.949], [4.083, 1.22, 19.687], [8.081, 2.983, 21.363], [6.624, -0.109, 17.553], [2.526, 1.061, 14.115], [9.494, 8.231, 21.845], [6.833, 2.984, 22.95], [7.424, 9.714, 14.655], [2.76, 3.1, 19.218], [0.438, 8.232, 23.369], [4.245, 8.235, 21.845], [5.36, 9.985, 21.559], [5.056, 3.744, 15.286], [5.363, 7.386, 18.121], [1.262, 4.754, 19.645], [0.438, 1.234, 23.372], [8.08, 6.486, 21.362], [9.341, 1.198, 16.184], [10.095, 2.669, 14.281], [3.598, 4.533, 16.405], [2.879, 4.737, 23.321], [8.033, 6.579, 19.327], [0.109, 6.48, 21.559], [3.856, 4.739, 19.799], [1.523, 8.285, 19.58], [4.378, 9.351, 14.842], [7.845, 10.024, 19.192], [9.304, 8.262, 19.788], [0.111, 2.984, 21.559], [2.829, 9.983, 21.361], [6.826, 8.286, 19.252], [9.496, 4.732, 21.846], [1.559, 1.518, 16.362], [9.27, 1.164, 19.616], [0.063, 0.954, 17.764], [6.468, 5.824, 18.479], [8.13, 1.237, 23.321], [1.582, 9.982, 22.946], [0.135, 8.192, 18.164], [1.595, 1.301, 19.148], [4.26, 2.916, 17.748], [9.496, 1.234, 21.845], [5.687, 1.234, 23.374], [6.831, 6.484, 22.948], [8.165, 2.83, 19.19], [2.88, 8.234, 23.32], [2.577, 6.37, 19.293], [2.879, 1.235, 23.314], [9.366, 9.794, 17.856], [8.127, 4.735, 23.318], [4.245, 4.735, 21.846], [2.455, 3.835, 14.783], [8.13, 8.234, 23.321], [8.079, 9.985, 21.364], [0.083, 4.895, 17.997], [5.359, 2.984, 21.56], [2.83, 6.484, 21.362], [5.688, 8.236, 23.372], [5.91, 7.994, 16.364], [0.107, 9.983, 21.559], [9.851, 2.961, 17.906], [4.247, 1.234, 21.843], [6.833, 9.984, 22.95], [5.359, 6.486, 21.558], [4.034, 8.149, 19.566], [9.345, 6.596, 17.863], [6.688, 1.356, 19.468], [10.122, 7.317, 15.2], [0.411, 8.505, 14.002], [1.442, 9.756, 17.49], [6.14, 9.741, 15.8], [7.328, 2.478, 14.747], [1.822, 8.994, 14.929], [5.316, 1.322, 18.088], [8.612, 2.784, 16.025], [7.619, 9.098, 12.481], [6.044, 7.508, 13.361], [4.178, 1.456, 10.981], [1.28, 6.553, 17.7], [7.285, 2.841, 17.415], [1.454, 2.327, 14.73], [3.963, 10.344, 17.596], [9.416, 4.752, 15.989], [4.343, 7.645, 14.066], [5.21, 1.14, 15.824], [3.916, 6.132, 14.897], [4.091, 4.405, 13.086]]}, "run_times": ["melt and quench of 2 cells with the learned potential PET-MAD, 64 runs (167 atoms): 2,162 to 5,588 s each on 4 vCPUs (AMD EPYC, Intel Xeon).", "r²SCAN relaxation in VASP, 128 runs (167 atoms): 905 to 18,581 s each on 16 vCPUs (AMD EPYC, Intel Xeon).", "HSE06 single point in VASP, 4 runs (167 atoms): 1,545 to 2,309 s each on 16 vCPUs (AMD EPYC)."]}